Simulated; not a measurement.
{"property": "XPS core-level shifts at a defect", "host": "hafnon, HfSiO₄", "formula": "HfSiO4", "space_group": "I4_1/amd", "defect": "a vacancy of O next to an interstitial H", "symbol": "v_O–H_i(+1)", "charge": 1, "series": ["Core-level shifts of the host's atoms around an interstitial guest next to a vacancy of O in hafnon, HfSiO₄"], "method": "Every value is calculated by DFT, and not measured, in the plane-wave PAW program VASP 6.6.1. The cell has 180 sites, on a lattice from r²SCAN in our DFT code, with one mean-value k-point, a cutoff of 410 eV and the PAW files H, Hf_sv_GW, O and Si_GW. The start is the lowest state of this charge in an earlier search of many sites, shapes and spins, in r²SCAN and HSE06. Its relaxation is in the meta-GGA r²SCAN, as a closed shell. That state's bonds, charges and core levels are used to choose at most three atoms, within 5.5 Å of the defect. On that structure, r²SCAN, the screened hybrid HSE06 and the GGA PBEsol give each one's binding energy as the difference of two total energies (ΔSCF), without and with a whole core hole. Its electron leaves the cell, the valence electrons relax, and the atoms and the other core electrons are held. The hole has no spin, and there is no spin–orbit coupling. Such an energy holds a constant of the PAW file, so only its shift is given, from a reference in the same supercell. Our own code aligns each cell with the perfect one by its far atoms' core levels, and takes out the potential of a charged defect's images, as Kumagai and Oba's point charges (Phys. Rev. B 89, 195205) in the crystal's calculated static permittivity. Bader charges are from critic2, with the smooth valence density summed in the whole density's basins, so they can differ from all-electron ones. The warm-ups start from neutral atoms' density, which in a charged cell draws a harmless warning from VASP's mixer (BRMIX).", "definitions": "A positive shift is to a higher binding energy. It's that between two peaks of one sample, with one Fermi level, in the limit of few defects. A defect that moves the Fermi level also moves all the peaks together, which isn't counted. A charged defect's own potential is counted, with no screening by free carriers or by a nearby defect of the other sign. The initial-state part is from the Kohn–Sham core level in the ground state, and the screening part is the rest, which is negative where the electrons screen the hole better than at the reference. The final state is the one that an SCF with a closed shell reached, and there are no satellites, widths or intensities. Few atoms lie beside a dilute defect, so a shift doesn't show that its peak could be seen. A small v is a vacancy.", "lab_check": "This method missed its lab check, whose mark was a mean miss of 25%. On 36 shifts of a host's atom with one or two known bonds changed, r²SCAN's mean miss was 0.63 eV, or 56% of the measured shifts' mean size (59% in HSE06 and 52% in PBEsol). Of the 34 that were measured at 0.3 eV or more, it gave 33 the right sign and 1 almost no shift, but it gave the smaller shift of Si–H in silicon the wrong sign. All are lines of O, C, Si, Ge or As, so no metal's line was checked, and none was measured at a lone defect in a bulk crystal. They are of the same bond at a surface, at an interface or in a film, where its strain, screening and charge differ. Our shift was too large in 13 of the 14 where our defect was charged (mostly O–H), and too small in 15 of the 22 where it was neutral. On 6 shifts between two forms of a guest, mostly in heavily doped or implanted samples, r²SCAN's mean miss was 2.55 eV (89%), with every sign right. Most of that miss is from two shifts in SiO₂ between forms of opposite charge, which it made about 2.5 times too large.", "known_error": "In our tests in r²SCAN, a cell about twice as large moved 35 shifts at 16 charged defects by a mean 0.02 eV (1.5% of their mean size) and at most 0.08, and 12 shifts at 6 neutral ones by a mean 0.04 eV (6%) and at most 0.15, at a deep defect in silicon. A cutoff of 600 eV with harder PAW files for the light elements moved 20 shifts by a mean 0.01 eV (0.7%). Like atoms' core levels in the perfect cells differ by up to 0.04 eV, and mostly by under 0.01, so a shift of under 0.1 eV means little. Searching 61 defects again, with three times the random moves, found a lower state at 7 of their 183 stable charges (4%).", "notes": ["The H fills the vacancy, so this is simply H on that site.", "H has no core level.", "In our tests on a few gas molecules, the frozen core of this PAW file for Si made Si 2p shifts about 10% larger than all-electron ΔSCF's in PySCF with bonds to F or Cl, and about 20% with bonds to O.", "In our tests on a few gas molecules, this PAW file for Hf, with its frozen core, made Hf 4f shifts from the HfO₂ molecule's line about 0.3 eV (19%) larger than all-electron ΔSCF's in PySCF."], "lines": [{"line": "Si 2p", "atom": "Si2", "which": "the Si whose bonds the defect changes most, or one of several such, which is on or near a site of its own, 1.5 Å from the nearest part of the defect", "neighbours_in_r²SCAN": "1 H at 1.52 Å and 3 O at 1.61 Å", "Bader_charge_in_r²SCAN_e": 3.09, "against": "the line of Si in the perfect crystal", "shift_eV": {"r²SCAN": 0.42, "HSE06": 0.45, "PBEsol": 0.4}, "agreement_between_methods": "The three methods agree on the sign. They span 0.05 eV, or 12% of their mean size.", "parts_in_r²SCAN_eV": {"initial_state": 0.57, "screening": -0.15}, "alignment_and_images_included_in_r²SCAN_eV": 0.25, "reference_sites_in_r²SCAN": [{"neighbours": "4 O at 1.62 Å", "Bader_charge_e": 3.19}]}, {"line": "O 1s", "atom": "O5", "which": "of the O at and around the defect, the one with the largest initial-state shift, which is on or near a site of its own, 2.4 Å from the nearest part of the defect", "neighbours_in_r²SCAN": "1 Si at 1.61 Å and 2 Hf at 2.19 to 2.23 Å", "Bader_charge_in_r²SCAN_e": -1.5, "against": "the line of O in the perfect crystal", "shift_eV": {"r²SCAN": 0.63, "HSE06": 0.64, "PBEsol": 0.59}, "agreement_between_methods": "The three methods agree on the sign. They span 0.05 eV, or 8% of their mean size.", "parts_in_r²SCAN_eV": {"initial_state": 0.66, "screening": -0.03}, "alignment_and_images_included_in_r²SCAN_eV": 0.25, "reference_sites_in_r²SCAN": [{"neighbours": "1 Si at 1.62 Å and 2 Hf at 2.12 to 2.26 Å", "Bader_charge_e": -1.48}]}, {"line": "Hf 4f", "atom": "Hf3", "which": "the Hf whose bonds the defect changes most, or one of several such, which is on or near a site of its own, 2.3 Å from the nearest part of the defect", "neighbours_in_r²SCAN": "7 O at 2.02 to 2.27 Å and 1 H at 2.31 Å", "Bader_charge_in_r²SCAN_e": 2.69, "against": "the line of Hf in the perfect crystal", "shift_eV": {"r²SCAN": 0.53, "HSE06": 0.56, "PBEsol": 0.51}, "agreement_between_methods": "The three methods agree on the sign. They span 0.05 eV, or 9% of their mean size.", "parts_in_r²SCAN_eV": {"initial_state": 0.58, "screening": -0.05}, "alignment_and_images_included_in_r²SCAN_eV": 0.25, "reference_sites_in_r²SCAN": [{"neighbours": "8 O at 2.12 to 2.26 Å", "Bader_charge_e": 2.74}]}], "structure_in_r²SCAN": {"shape": "One H lies on a 3-fold site of O, with 1 Si at 1.52 Å.", "largest_force_eV_per_Å": 0.02, "triplet_above_the_closed_shell_at_this_structure_and_k_point_eV": 5.75, "nearest_and_most_shifted_atoms": {"columns": "atom, x, y and z (Å from the defect's middle), Bader charge (e), and initial-state shift (eV; Hf 4f, O 1s and Si 2p) from its own site in the perfect crystal, or for one of the defect's own atoms from its reference", "rows": ["H1 -0.003 0.002 -0.119 -0.70 –", "Si2 -1.251 0.001 -0.991 +3.09 +0.57", "Hf3 2.221 0.000 0.521 +2.69 +0.58", "O4 0.843 0.000 2.324 -1.49 +0.59", "O5 -2.359 0.000 0.174 -1.50 +0.66", "Hf6 -1.293 0.000 2.134 +2.72 +0.45", "O7 -1.220 1.224 -2.035 -1.48 +0.44", "O8 -1.221 -1.222 -2.034 -1.48 +0.44", "O9 2.054 1.200 -1.345 -1.48 +0.45", "O10 2.055 -1.200 -1.345 -1.48 +0.45", "O11 -1.172 -2.030 1.593 -1.48 +0.39", "O12 -1.172 2.031 1.593 -1.48 +0.39", "O13 2.077 -2.063 0.944 -1.48 +0.33", "O14 2.075 2.063 0.946 -1.48 +0.33", "Si15 2.067 0.000 -2.451 +3.19 +0.34", "O16 0.004 3.281 -0.544 -1.48 +0.25", "Si17 2.034 0.001 3.472 +3.18 +0.47", "O18 4.201 -0.004 0.124 -1.45 +0.64", "O19 -1.226 -1.210 3.953 -1.47 +0.46", "O20 -1.227 1.209 3.952 -1.47 +0.46"]}, "primitive_cell_Å": ["3.2906 3.2906 2.9854", "-3.2906 -3.2906 2.9854", "3.2906 -3.2906 -2.9854"], "supercell_matrix": [[3, 1, 1], [-1, 0, 2], [-2, -3, -2]], "nearest_image_Å": 13.7}, "run_times": ["r²SCAN relaxation in VASP, with core levels and a triplet's single point (180 atoms): 961 s on 16 vCPUs (Intel Xeon).", "r²SCAN relaxation of the perfect cell in VASP, with core levels (180 atoms): 632 s on 16 vCPUs (AMD EPYC).", "r²SCAN single point in VASP, and its Bader charges in critic2, 2 runs (180 atoms): 267 to 389 s each on 16 vCPUs (Intel Xeon).", "r²SCAN single points without a core hole and with each, in VASP, from a semilocal warm-up, 4 runs (180 atoms): 908 to 1,637 s each on 16 vCPUs (AMD EPYC).", "HSE06 single point without a core hole, in VASP, from a semilocal warm-up, 2 runs (180 atoms): 1,746 to 2,858 s each on 16 vCPUs (AMD EPYC).", "HSE06 single point with a core hole, in VASP, from a semilocal warm-up, 6 runs (180 atoms): 2,060 to 3,179 s each on 16 vCPUs (AMD EPYC).", "PBEsol single points without a core hole and with each, in VASP, from a semilocal warm-up, 4 runs (180 atoms): 298 to 977 s each on 16 vCPUs (AMD EPYC).", "PBEsol single point without a core hole, in VASP, from a semilocal warm-up (180 atoms): 259 s on 16 vCPUs (AMD EPYC)."]}